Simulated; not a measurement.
{"material": "amorphous Al₃₉B₂₂Ca₂₀Si₁₉ oxide", "nominal_atomic_percent": {"Al": 15.63, "B": 8.82, "Ca": 8.02, "O": 59.92, "Si": 7.62}, "how_its_cells_were_made": "The learned potential PET-MAD-S 1.6 cooled 6 melts of about 98 atoms (starting temperature 3300 to 4400 K) at 91 to 120 K/ps, with its pressure corrected to DFT's, to 45% of their starting temperature, and then to 300 K in a few ps. VASP, in r²SCAN+rVV10 without spin, then relaxed each glass's atoms and volume at 0 K. Springs kept the hot anions from pairing. So fast a quench leaves more disorder than a real glass has, and the composition may really crystallise or unmix.", "cell": "Number 6 of 6. One cell's values scatter about the glass's.", "atoms_in_the_cell": {"Al": 15, "B": 9, "Ca": 8, "O": 58, "Si": 7}, "structure": {"method": "A learned potential's quench, last relaxed in r²SCAN+rVV10 by our DFT code.", "cubic_cell_side_angstrom": 10.512, "positions_angstrom": {"Al": [[4.38, 3.67, 7.64], [2.85, 6.98, 0.69], [0.75, 4.51, 6.17], [9.57, 0.52, 4.04], [0.89, 4.63, 1.41], [5.99, 6.88, 1.15], [2.1, 3.93, 3.95], [0.01, 10.07, 0.5], [1.96, 2.12, 6.77], [7.86, 0.97, 0.15], [3.09, 2.17, 1.78], [4.54, 4.47, 10.46], [3.3, 6.22, 6.85], [9.68, 8.31, 7.56], [1.72, 4.78, 8.88]], "B": [[9.18, 1.63, 1.89], [3.47, 9.92, 1.36], [4.63, 3.32, 3.56], [1.54, 10.15, 8.55], [0.22, 0.04, 6.36], [9.45, 8.95, 2.9], [7.94, 1.62, 6.27], [3.31, 8.36, 5.13], [8.23, 3.91, 6.78]], "Ca": [[8.26, 3.5, 3.85], [5.2, 0.85, 8.22], [5.78, 5.49, 4.77], [1.34, 7.22, 3.63], [7.22, 9.32, 6.04], [6.08, 1.06, 3.46], [10.19, 2.4, 9.17], [6.31, 6.7, 8.23]], "O": [[5.77, 2.98, 8.42], [6.54, 7.92, 10.34], [9.63, 7.61, 2.59], [3.48, 4.41, 9.01], [9.77, 1.36, 0.68], [3.28, 8.77, 3.81], [7.91, 2.55, 9.86], [3.02, 10.0, 8.6], [3.83, 4.36, 3.98], [7.26, 6.79, 6.17], [8.7, 9.77, 0.04], [4.74, 10.04, 2.04], [0.53, 8.39, 0.32], [4.02, 2.09, 3.31], [9.8, 4.97, 2.1], [5.39, 9.22, 7.57], [2.7, 0.52, 1.28], [4.17, 3.05, 0.78], [7.96, 8.59, 8.27], [9.82, 1.98, 3.01], [9.45, 4.87, 6.26], [3.64, 2.22, 7.08], [8.77, 2.55, 6.95], [9.76, 7.47, 5.96], [7.28, 4.01, 5.79], [6.59, 0.04, 9.84], [8.2, 1.37, 4.9], [1.92, 6.54, 9.7], [4.67, 5.13, 6.75], [8.43, 5.88, 4.09], [6.25, 4.82, 10.02], [5.72, 9.55, 4.39], [7.79, 1.42, 1.89], [3.17, 8.66, 0.95], [7.47, 6.14, 1.7], [9.96, 6.95, 8.73], [1.08, 5.25, 4.54], [1.73, 5.61, 7.21], [1.07, 3.37, 7.73], [7.91, 4.53, 8.08], [10.29, 9.9, 2.36], [9.63, 9.97, 6.86], [1.77, 3.32, 2.31], [0.85, 0.29, 9.59], [3.16, 9.21, 6.16], [6.96, 0.93, 6.83], [1.24, 0.52, 7.24], [1.87, 6.06, 1.82], [0.98, 8.78, 8.25], [8.64, 9.45, 3.87], [4.42, 6.13, 0.61], [5.42, 7.48, 2.72], [3.35, 7.01, 5.28], [5.98, 3.45, 3.5], [0.81, 4.15, 10.25], [1.51, 2.99, 5.33], [0.43, 0.31, 5.07], [3.8, 7.37, 8.05]], "Si": [[0.71, 7.62, 9.46], [3.83, 8.93, 7.65], [4.85, 8.9, 3.23], [8.71, 6.28, 5.68], [7.02, 3.69, 9.14], [7.42, 9.13, 9.71], [8.82, 6.18, 2.51]]}}, "density": {"method": "The volume that VASP's r²SCAN+rVV10 gave after the learned potential's quench.", "known_error": "It was 4% from the measured density (root mean square) in 45 oxide glasses and dense films.", "g_per_cm3": 2.78}, "thermal_conductivity": {"method": "Calculated by the harmonic theory of Allen and Feldman, in r²SCAN+rVV10 without spin, by our plane-wave PAW DFT code. That relaxed the cell's atoms again at its volume, to 0.003 eV/Å, and found its force constants by perturbation theory, at 500 eV and Γ. They were interpolated to 4×4×4 wavevectors, with the long-ranged forces of the Born charges. A mode's diffusivity sums its couplings to the others by the heat flux, and we gave that sum's delta function a Gaussian's standard deviation of 1.5 meV, which is four spacings of the lower half of the modes. The modes have Bose–Einstein statistics, and the structure is frozen at every temperature. Anharmonicity, the long free paths of sound waves, any electrons' heat and a film's interfaces are left out.", "known_error": "It usually reads low, and it failed its check on films. For about 55 bulk oxide glasses at room temperature, it gave a median 0.8 of the measured value, and 0.65 to 1.1 for eight in ten. About a quarter of those were measured as diffusivities, which we multiplied by our own heat capacities. For 19 oxide and nitride films the median was 0.8 too, but that range was 0.5 to 1.6, and it predicted the changes between one laboratory's films no better than assuming none. In–Zn and In–Ga–Zn oxides read 0.45 to 0.75, and no oxide of Hf or Zr could be checked. Other temperatures are nearly unchecked, and the cold values can be much lower still, as Si₃N₄'s was at 100 K.", "at_300_k_w_per_m_k": 0.911, "along_x_y_and_z_at_300_k_w_per_m_k": [0.857, 0.944, 0.933], "by_temperature_w_per_m_k": {"100 K": 0.44, "150 K": 0.626, "200 K": 0.755, "250 K": 0.846, "300 K": 0.911, "400 K": 0.996, "500 K": 1.05, "600 K": 1.08}}, "dielectric_response": {"method": "Perturbation theory in r²SCAN+rVV10 by our DFT code, on a shifted 2×2×2 mesh, with the ions' part from the harmonic modes at Γ. One soft mode can dominate that part in a cell.", "known_error": "These weren't themselves checked against measurements. In 356 oxide cells both constants were a median 2% above those of a method in VASP, whose static constant erred by about 25% against measured oxides. That one was 1.6 to 1.8 times too high for five of nine films with much La or Zr, and only 0.4 to 0.6 of the four highest measured constants, those of Nb₂O₅, SrTa₂O₆, LaLuO₃ and a bismuth borate.", "electronic_dielectric_constant": 2.63, "static_dielectric_constant": 7.17, "mean_born_charges_e": {"Al": 2.71, "B": 2.14, "Ca": 2.37, "O": -1.73, "Si": 3.04}}, "run_times": ["r²SCAN+rVV10 relaxation, perturbation theory with a field and Allen–Feldman sums in our DFT code (97 atoms): 262 s on 16 vCPUs (AMD EPYC)."]}